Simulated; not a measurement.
{"material": "amorphous SiO₂/largely crystalline HfO₂ with an oxide layer of 75% Nb and 25% Ba", "family": "dipole layers between amorphous silica and largely crystalline hafnia", "design": {"dopant": "Nb", "codopant": "Ba", "share": 25}, "added_cations_1e14_per_cm2": {"Ba": 1.81, "Nb": 5.44}, "method": "Learned potentials made this structure. NEP89 quenched the two films, and PET-MAD relaxed them, and then, with every mass set to 25 u, melted the middle of the stack at 5000 K, held it at 3200 K for 4.5 ps, cooled it to 1400 K in 9 ps and then to 100 K, and relaxed it. r²SCAN at 500 eV (PAW, Γ point, dipole correction) then relaxed it for up to 12 steps, towards 0.12 eV/Å. Atoms tagged 0 stayed where the potentials put them, and those tagged 2 moved as one body. The undoped stacks' and crystalline oxides' values were calculated beforehand in the DFT code, with the same PAW files. A threshold shift is the vacuum step of a blank, which is the same stack with a layer of HfO₂, less this stack's.", "check_against_measurements": "This method missed its check: for six elements, differences between mean shifts were 0.32 V off, where 0.25 was allowed and predicting no change gives 0.44. That supports a large change's direction, and not its size. The other quantities are unchecked. No measured shift was compared for Ba. No measured shift was compared for Nb.", "limits": "There is no silicon channel, gate metal or fixed charge, and the layer was put at the interface by hand. The potentials have no explicit long-range electrostatics. PET-MAD's energies favour large dipoles more than r²SCAN's do, so it probably exaggerates differences between layers. The slab's free faces can set its gap. The melt's height is fixed by an assumed volume for each oxide, which the added thickness mostly repeats.", "note": "This is one small glass. Its step scatters from glass to glass by 0.6 to 1.2 V, depending on the layer, so only the mean of many is a prediction. A state's shares are as the DFT code divides it among the atoms, and another division would give other shares.", "zero_of_the_shifts": "The blank only adds HfO₂ to HfO₂, which should shift nothing, yet its vacuum step lies 0.26 ± 0.05 V from that of the stack with no layer, for an unknown cause. So the zero of these shifts is unsure by about that much, and those from the blank were mostly more negative than the measured ones.", "threshold_shift_of_all_cells_V": {"mean": -0.672, "standard_error": 0.066, "cells": 127, "mean_from_the_stack_with_no_layer": -0.406}, "r2SCAN": {"vacuum_step_hafnia_less_silica_eV": -1.708, "slab_gap_eV": 2.365, "highest_filled_state_shares": {"Si": 0.05, "O": 0.95, "Hf": 0.0, "Nb": 0.0, "Ba": 0.01}, "lowest_empty_state_shares": {"Si": 0.0, "O": 0.31, "Hf": 0.01, "Nb": 0.67, "Ba": 0.0}, "threshold_shift_V": -0.694, "largest_force_left_eV_per_angstrom": 0.102, "dopants": {"Ba": {"effective_coordination_number": 4.31, "oxygen_bond_angstrom": 2.667, "share_of_its_oxygens_on_Si": 0.56, "share_of_its_oxygens_on_Hf": 0.11}, "Nb": {"effective_coordination_number": 4.64, "oxygen_bond_angstrom": 1.921, "share_of_its_oxygens_on_Si": 0.17, "share_of_its_oxygens_on_Hf": 0.58}}, "Si_O_Si_bridges": 45, "oxygens_on_one_Si": 6, "O_O_bonds": 0}, "structure_from_the_learned_potentials": {"cell_angstrom": [10.5, 10.5, 30.0], "elements": "Si O O O O O Si Si Si O O Si O O O O Si O Si O O Si Si O O O Si O O Si O O Si Si O Si O Si O O Si Si Si O O O O O Si O O O O O O O O O Si O O O Si O Si O Si O O O Si O Hf Hf Hf O O O O O O O O O O O O Hf Hf Hf O O Hf Hf Hf O Hf Hf O Hf Hf O O O O O Hf O O O Hf Hf O Hf O O O Hf O Hf O O O O O O O O Hf O O O O O O Hf Hf Hf O Hf O O O O Nb Nb O O Nb Ba O O Ba O O O O O Nb O Nb O O O O O Nb O O", "tags": "1110001011101001010110000001010001111000110010010101001010110110100101012222112221122111111211222121212111221111211122122111122222122121222111221111111111111111111111111", "positions_angstrom": [[9.501, 5.386, 11.542], [8.965, 5.189, 10.027], [4.531, 0.638, 10.169], [1.648, 9.165, 5.761], [3.771, 7.743, 5.384], [7.476, 1.032, 6.024], [1.833, 1.599, 12.817], [8.667, 5.42, 8.438], [7.303, 4.046, 13.151], [0.535, 0.59, 12.86], [6.67, 3.283, 11.874], [5.131, 8.196, 6.17], [4.431, 10.271, 18.914], [7.151, 5.95, 8.318], [3.136, 3.356, 7.327], [2.436, 7.809, 12.484], [9.757, 3.975, 6.415], [8.795, 4.436, 12.676], [4.71, 3.02, 7.299], [3.22, 0.826, 12.471], [1.914, 4.228, 9.564], [0.182, 9.459, 6.377], [2.316, 7.725, 6.08], [6.136, 0.165, 8.047], [9.752, 8.157, 6.04], [8.655, 4.036, 7.604], [6.038, 0.501, 6.487], [9.028, 9.456, 12.142], [9.465, 2.635, 5.61], [1.859, 4.158, 11.206], [4.958, 1.707, 6.361], [1.26, 6.576, 5.661], [10.224, 6.617, 6.225], [4.518, 0.255, 11.737], [2.131, 2.208, 14.295], [7.08, 1.737, 11.647], [7.026, 7.972, 13.161], [5.891, 5.716, 7.329], [1.317, 1.88, 8.628], [0.708, 3.971, 7.132], [5.687, 1.245, 9.216], [3.757, 7.817, 11.645], [0.189, 0.71, 8.787], [9.818, 6.382, 7.797], [6.56, 5.38, 13.702], [0.458, 9.828, 7.953], [9.933, 0.17, 5.662], [7.039, 1.402, 10.087], [9.016, 1.282, 6.378], [1.43, 2.624, 11.638], [6.062, 6.858, 6.155], [10.308, 0.416, 10.325], [9.345, 1.273, 7.998], [4.539, 5.926, 8.22], [3.587, 7.619, 10.044], [2.402, 7.455, 7.69], [9.195, 6.892, 12.04], [9.585, 5.311, 5.487], [9.785, 0.357, 11.854], [3.07, 4.628, 12.068], [4.741, 8.423, 7.741], [4.876, 6.723, 12.195], [8.635, 8.104, 12.913], [5.104, 2.772, 8.843], [5.876, 6.842, 13.429], [5.697, 9.625, 5.664], [1.774, 3.389, 8.197], [0.571, 5.11, 11.645], [5.662, 4.224, 6.729], [8.576, 1.432, 12.191], [3.788, 7.325, 8.497], [5.926, 0.839, 12.438], [4.397, 4.567, 24.177], [7.897, 9.82, 24.195], [6.146, 1.903, 23.08], [7.897, 0.788, 22.802], [2.608, 2.235, 20.968], [7.841, 2.188, 19.045], [6.148, 8.525, 24.564], [4.398, 3.314, 22.592], [7.9, 8.569, 22.609], [9.676, 7.487, 20.956], [0.833, 1.794, 19.102], [6.144, 5.714, 24.609], [6.143, 0.468, 24.616], [4.378, 2.321, 19.131], [4.415, 5.41, 19.221], [2.617, 9.156, 16.9], [4.44, 8.812, 20.458], [2.504, 5.83, 18.615], [6.142, 9.969, 20.841], [4.397, 0.787, 22.795], [9.554, 6.215, 19.303], [0.722, 3.339, 20.467], [4.396, 9.821, 24.192], [0.896, 0.788, 22.795], [0.896, 4.568, 24.182], [7.914, 3.534, 20.531], [4.399, 8.566, 22.608], [6.086, 0.977, 19.418], [7.895, 4.567, 24.18], [9.64, 6.823, 17.175], [2.646, 0.471, 24.613], [5.937, 5.7, 17.056], [2.689, 10.027, 20.796], [2.83, 7.474, 20.799], [2.648, 7.157, 23.089], [9.643, 3.275, 24.555], [9.548, 2.137, 20.939], [1.086, 8.575, 15.811], [4.242, 3.726, 20.528], [1.096, 8.676, 20.423], [9.65, 8.527, 24.565], [7.978, 8.931, 20.463], [7.872, 7.426, 19.146], [7.634, 10.243, 18.881], [7.897, 6.042, 22.797], [9.646, 1.906, 23.084], [0.811, 3.944, 15.626], [9.648, 7.158, 23.09], [2.648, 5.716, 24.61], [7.812, 4.982, 18.969], [9.239, 8.195, 14.412], [2.739, 1.318, 16.978], [6.138, 4.706, 20.748], [2.648, 3.275, 24.547], [0.892, 3.315, 22.598], [9.648, 0.47, 24.616], [2.647, 1.904, 23.078], [7.896, 3.315, 22.595], [1.707, 9.667, 18.558], [9.646, 5.715, 24.61], [0.898, 6.04, 22.796], [9.836, 9.881, 20.153], [0.897, 8.566, 22.608], [9.411, 0.875, 18.758], [0.897, 9.822, 24.191], [6.147, 7.158, 23.088], [6.145, 3.273, 24.549], [2.734, 0.962, 19.301], [0.136, 4.516, 18.438], [8.225, 4.495, 16.166], [4.398, 6.04, 22.791], [2.647, 8.528, 24.562], [2.663, 2.92, 16.029], [9.736, 8.384, 16.239], [2.331, 4.621, 20.277], [7.024, 3.042, 14.416], [5.508, 7.727, 16.633], [2.338, 5.971, 13.991], [6.167, 2.203, 21.001], [4.36, 3.586, 15.466], [6.504, 0.405, 15.184], [9.658, 4.712, 20.736], [9.601, 2.109, 17.017], [6.066, 7.342, 20.94], [2.622, 4.281, 17.36], [3.13, 7.291, 17.256], [9.873, 3.872, 16.784], [6.276, 2.5, 17.003], [6.254, 6.118, 19.359], [0.926, 7.066, 19.108], [9.537, 9.952, 17.16], [5.045, 7.082, 14.804], [7.126, 8.419, 16.311], [5.313, 7.794, 18.617], [6.281, 3.984, 16.062], [4.536, 9.364, 16.202], [4.626, 9.186, 11.905]]}, "structure_after_r2SCAN": {"cell_angstrom": [10.5, 10.5, 30.0], "elements": "Si O O O O O Si Si Si O O Si O O O O Si O Si O O Si Si O O O Si O O Si O O Si Si O Si O Si O O Si Si Si O O O O O Si O O O O O O O O O Si O O O Si O Si O Si O O O Si O Hf Hf Hf O O O O O O O O O O O O Hf Hf Hf O O Hf Hf Hf O Hf Hf O Hf Hf O O O O O Hf O O O Hf Hf O Hf O O O Hf O Hf O O O O O O O O Hf O O O O O O Hf Hf Hf O Hf O O O O Nb Nb O O Nb Ba O O Ba O O O O O Nb O Nb O O O O O Nb O O", "tags": "1110001011101001010110000001010001111000110010010101001010110110100101012222112221122111111211222121212111221111211122122111122222122121222111221111111111111111111111111", "positions_angstrom": [[9.616, 5.422, 11.467], [9.019, 5.134, 9.997], [4.558, 0.66, 10.167], [1.648, 9.165, 5.761], [3.771, 7.743, 5.384], [7.476, 1.032, 6.024], [1.912, 1.649, 12.803], [8.667, 5.42, 8.438], [7.443, 4.089, 13.074], [0.567, 0.697, 12.894], [6.77, 3.351, 11.809], [5.131, 8.196, 6.17], [4.734, 10.402, 18.737], [7.151, 5.95, 8.318], [3.136, 3.356, 7.327], [2.588, 7.872, 12.503], [9.757, 3.975, 6.415], [8.934, 4.49, 12.625], [4.71, 3.02, 7.299], [3.227, 0.78, 12.424], [1.953, 4.246, 9.542], [0.182, 9.459, 6.377], [2.316, 7.725, 6.08], [6.136, 0.165, 8.047], [9.752, 8.157, 6.04], [8.655, 4.036, 7.604], [6.038, 0.501, 6.487], [9.113, 9.526, 12.179], [9.465, 2.635, 5.61], [1.954, 4.211, 11.18], [4.958, 1.707, 6.361], [1.26, 6.576, 5.661], [10.224, 6.617, 6.225], [4.576, 0.282, 11.732], [2.304, 2.255, 14.256], [7.117, 1.788, 11.61], [7.191, 7.989, 13.124], [5.891, 5.716, 7.329], [1.317, 1.88, 8.628], [0.708, 3.971, 7.132], [5.705, 1.256, 9.205], [3.88, 7.857, 11.621], [0.189, 0.71, 8.787], [9.818, 6.382, 7.797], [6.695, 5.41, 13.638], [0.458, 9.828, 7.953], [9.933, 0.17, 5.662], [7.067, 1.423, 10.06], [9.016, 1.282, 6.378], [1.516, 2.689, 11.642], [6.062, 6.858, 6.155], [10.352, 0.442, 10.337], [9.345, 1.273, 7.998], [4.539, 5.926, 8.22], [3.617, 7.644, 10.041], [2.402, 7.455, 7.69], [9.268, 6.953, 11.844], [9.585, 5.311, 5.487], [9.844, 0.425, 11.864], [3.193, 4.677, 12.001], [4.741, 8.423, 7.741], [5.021, 6.762, 12.126], [8.787, 8.102, 12.834], [5.104, 2.772, 8.843], [6.026, 6.875, 13.357], [5.697, 9.625, 5.664], [1.774, 3.389, 8.197], [0.684, 5.188, 11.597], [5.662, 4.224, 6.729], [8.609, 1.475, 12.176], [3.788, 7.325, 8.497], [5.959, 0.926, 12.421], [4.713, 4.726, 23.99], [8.213, 9.978, 24.008], [6.462, 2.062, 22.893], [8.213, 0.946, 22.615], [2.92, 2.381, 20.782], [8.206, 2.29, 18.869], [6.464, 8.684, 24.377], [4.714, 3.473, 22.405], [8.216, 8.728, 22.422], [9.978, 7.635, 20.773], [1.134, 1.897, 18.928], [6.46, 5.873, 24.422], [6.459, 0.627, 24.429], [4.678, 2.463, 18.951], [4.727, 5.533, 19.07], [2.914, 9.332, 16.72], [4.757, 8.951, 20.269], [2.837, 5.986, 18.475], [6.452, 10.121, 20.647], [4.713, 0.946, 22.608], [9.869, 6.324, 19.148], [1.025, 3.467, 20.273], [4.712, 9.98, 24.005], [1.212, 0.947, 22.608], [1.212, 4.727, 23.995], [8.24, 3.652, 20.348], [4.715, 8.726, 22.421], [6.4, 1.118, 19.216], [8.211, 4.726, 23.993], [9.983, 6.834, 16.996], [2.963, 0.63, 24.426], [6.232, 5.806, 16.963], [2.988, 10.158, 20.617], [3.155, 7.606, 20.582], [2.964, 7.316, 22.902], [9.959, 3.434, 24.368], [9.873, 2.286, 20.781], [1.376, 8.669, 15.671], [4.552, 3.859, 20.348], [1.397, 8.811, 20.232], [9.966, 8.686, 24.378], [8.263, 9.044, 20.266], [8.192, 7.53, 18.949], [7.928, 10.35, 18.675], [8.213, 6.201, 22.61], [9.962, 2.064, 22.897], [1.083, 4.121, 15.493], [9.964, 7.317, 22.903], [2.964, 5.875, 24.423], [8.13, 5.08, 18.782], [9.524, 8.061, 14.274], [3.05, 1.371, 16.846], [6.465, 4.854, 20.58], [2.964, 3.434, 24.36], [1.208, 3.474, 22.411], [9.964, 0.629, 24.43], [2.963, 2.063, 22.891], [8.212, 3.474, 22.408], [1.99, 9.789, 18.379], [9.962, 5.874, 24.423], [1.214, 6.199, 22.609], [10.14, 10.001, 19.948], [1.213, 8.725, 22.421], [9.729, 0.951, 18.517], [1.213, 9.981, 24.004], [6.463, 7.317, 22.901], [6.462, 3.432, 24.362], [3.036, 1.095, 19.132], [0.396, 4.571, 18.304], [8.471, 4.567, 16.003], [4.714, 6.199, 22.604], [2.963, 8.687, 24.375], [2.937, 3.008, 15.932], [10.038, 8.406, 16.066], [2.634, 4.762, 20.108], [7.23, 3.075, 14.332], [5.77, 7.848, 16.496], [2.579, 6.018, 13.981], [6.479, 2.356, 20.797], [4.609, 3.64, 15.357], [6.955, 0.47, 15.114], [9.964, 4.855, 20.59], [9.958, 2.202, 16.8], [6.413, 7.498, 20.755], [2.892, 4.396, 17.239], [3.453, 7.47, 17.123], [10.148, 3.989, 16.632], [6.55, 2.59, 16.924], [6.58, 6.222, 19.179], [1.228, 7.18, 18.939], [9.773, 10.012, 16.918], [5.203, 7.128, 14.729], [7.418, 8.463, 16.126], [5.629, 7.929, 18.467], [6.559, 4.073, 15.972], [4.865, 9.5, 16.042], [4.764, 9.217, 11.869]]}, "run_times": ["melt and quench of 2 cells with the learned potential PET-MAD, 64 runs (169 atoms): 2,236 to 5,344 s each on 4 vCPUs (AMD EPYC, Intel Xeon).", "r²SCAN relaxation, 127 runs (169 atoms): 127 to 1,087 s each on 16 vCPUs (AMD EPYC, Intel Xeon).", "HSE06 single point, 4 runs (169 atoms): 777 to 958 s each on 16 vCPUs (Intel Xeon)."]}